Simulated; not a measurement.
{"formula": "MoCr2Ge", "space_group": "P4_2/mmc", "property": "optical response and colour of a metal", "method": {"name": "r²SCAN", "program": "dft", "known_error": "In our tests on 21 metals, its reflectance near 633 nm missed the measured one by 4 percentage points in the median, but by 19 to 28 in copper, TiN and AuAl₂, and in an earlier test by 38 in VN."}, "notes": ["The spectrum is that of independent particles, without local fields or spin–orbit coupling. The free electrons' damping isn't calculated, but taken as 0.1 eV. The transitions between bands are smeared by 0.1 eV, and their lifetimes, which would smooth peaks and dips, are left out.", "A reflectance is a flat surface's at normal incidence, and the colour is that of its mirror reflection in daylight. They and ε are means over polarisations. The film is free-standing and has that mean ε, and the sunlight is AM1.5G. The sphere is far smaller than the wavelength, and a value for a range is a mean over photon energy.", "These are the figures of the magnetic order that is given, and can change much with that order. The plasma energy and colour can be far off if the moments are false. Its magnetic order, with its orbitals, has less symmetry than the structure, and so adds to any difference between polarisations. Domains, or warmth, would average that part out.", "The lowest plasmon is taken as the first energy at which ε₁ rises through zero with an ε₂ under 2, or under 5 if that zero is sharp. The strongest peak of energy loss can lie far higher. Over 8 eV ε₁ often grazes zero, so the plasmon can be many eV wide, and another zero could have counted. Its energy hasn't been tested against measurement.", "The remaining notes are on the crystal's structure and ground state.", "r²SCAN puts the magnetic metals Cr, Fe and Co too low in energy beside many of their compounds, so one that has been made can seem unstable, most of all where that element is among its competing phases.", "r²SCAN can give a metal moments that are too large, or that the real one lacks, and can choose the wrong order."], "caution": "The crystal's structure or ground state is in some doubt; see the notes after the results.", "values": {"unscreened_plasma_energy_of_free_electrons_eV": 3.75, "polarisation_of_plasmon_and_onset": "along c", "lowest_plasmon_eV": 20.37, "interband_onset_eV": null, "reflectance_percent": {"450 nm": 53, "550 nm": 55, "633 nm": 56, "650 nm": 56}, "permittivity_at_633_nm": {"ε1": 4.1, "ε2": 25}, "interband_ε2": {"0.5 eV": 62, "0.75 eV": 43, "1 eV": 38, "1.25 eV": 34, "1.5 eV": 31, "2 eV": 24, "3 eV": 21, "5 eV": 11}, "colour_CIELAB": {"L*": 79, "a*": 0, "b*": 2, "C*": 2}, "sunlight_absorbed_by_an_opaque_piece_percent": 41, "daylight_through_a_10_nm_film_percent": 18, "width_of_hyperbolic_range_eV": null, "absorption_of_a_small_sphere_in_water_um2_per_um3": {"400 to 700 nm": 11, "700 to 1350 nm": 3.9}, "mean_interband_ε2_from_800_to_2500_nm": 39}, "structure": {"cell": {"a": 4.756, "c": 4.91}, "sites": [["Mo", "2e", 0, 0, 0.25], ["Cr", "4k", 0.2548, 0.5, 0.5], ["Ge", "2c", 0, 0.5, 0]], "relaxed_in": "r²SCAN", "starting_structure": "a calculated one from the Open Quantum Materials Database"}, "ground_state": {"method": "r²SCAN", "program": "dft", "energy_above_hull_meV_per_atom": 76, "magnetic_order": "antiferromagnetic"}, "notes_on_the_results": {"notes": ["The free electrons' plasma energy is 3.75 eV (3.1 across c and 4.8 along c). The plasmon is given for light polarised along c, where the crystal conducts best. That polarisation's ε₁ first rises through zero at 2.67 eV, but with an ε₂ of 18 that is too damped to count as a plasmon. The lowest zero that is sharp, or has little loss, is the plasmon at 20.37 eV.", "For light polarised along c, the ε₂ of the transitions between bands is already over 1 at 0.3 eV, the lowest energy that is looked at, so no onset is given. A clear window, in which it stays under 1 just above the plasmon, is looked for only where the plasmon lies under 5 eV.", "At 633 nm, by axis, ε is 7.8 + 25i across c and −3.1 + 23i along c. Depending on the polarisation, the reflectance runs from 50 to 59%, a contrast of 8 points by the unrounded values.", "The absorption of a small sphere of it in water has no strong, clear peak between 0.5 and 5 eV, but rises to 46 μm² per μm³ by 5 eV. The sphere's plasmon needs ε₁ near −3.5 and a small ε₂.", "From 0.43 eV to 2.67 eV, ε₁ is negative for one polarisation and positive for another, and that is the widest of several such stretches. But to count as hyperbolic it has to be larger in size than ε₂ in both, and no such range is 0.05 eV wide. Within that stretch it comes nearest at 0.70 eV, where ε is 15 + 38i across c and −45 + 68i along c.", "The order of its spins splits polarisations that the structure makes alike, so its contrast between polarisations and any hyperbolic range may owe something to that order, and aren't given as values.", "The remaining notes are on the crystal's structure and ground state.", "In its magnetic order, a distortion strains the crystal by up to 0.2%, which is averaged out in the structure that is given."]}, "run_times": {"this_property": ["r²SCAN single point with independent-particle optics (8 atoms, 864 k-points, 124 bands, k·p interpolation between the k-points, spin-polarised): 2.5 min on 16 vCPUs (Intel Xeon)."]}}